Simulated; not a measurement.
{"formula": "InBi", "space_group": "Cmce", "property": "relaxed structure and formation energy", "method": {"name": "r²SCAN+rVV10", "program": "dft"}, "notes": ["A learned potential took the relaxation's first steps, and DFT finished it. No distortion of lower symmetry was looked for, except any that an order of spins or orbitals brings, so the crystal may be unstable against one.", "The values with spin–orbit coupling rest on a further run, with no atom moved. All the others leave it out.", "The hull is built from a list of measured and predicted phases of these elements, in the same method. Most of those were relaxed by a learned potential and then loosely by DFT, which in a few left the potential's cell as it was.", "Without spin–orbit coupling, which lowers free atoms of Tl, Pb, Bi and Po, the cohesive energy is too high.", "The states at the Fermi level are averaged over about 0.1 eV.", "The formation energy is relative to fcc In and rhombohedral Bi."], "caution": "Some of these results are doubtful; see the notes after them.", "values": {"formation_energy_eV_per_atom": 0.043, "energy_above_hull_meV_per_atom": 83, "cohesive_energy_eV_per_atom": 2.55, "band_gap_eV": 0.0, "states_at_fermi_level_per_eV_per_atom": 0.54, "unenhanced_sommerfeld_coefficient_mJ_per_K2_per_mol_of_atoms": 1.28, "density_g_per_cm3": 9.29, "volume_Å3_per_atom": 28.95, "magnetic_order": "none", "formation_energy_with_spin_orbit_eV_per_atom": 0.038, "band_gap_with_spin_orbit_eV": 0.0, "states_at_fermi_level_with_spin_orbit_per_eV_per_atom": 0.63, "dimensions_of_bonding": 3, "is_polar": false, "nearest_neighbours_Å": {"In–In": 3.16, "In–Bi": 3.28}, "neighbours": {"In": "5 In (1 at 3.16, 2 at 3.20 and 2 at 3.23 Å) and 4 Bi (2 at 3.28 and 2 at 3.31 Å)", "Bi": "4 In (2 at 3.28 and 2 at 3.31 Å) and 4 Bi (2 at 3.32 and 2 at 3.37 Å)"}, "lowest_mixture_of_other_formulas": [{"formula": "Bi", "share_of_atoms": 0.5}, {"formula": "In", "share_of_atoms": 0.5}], "energy_above_that_mixture_meV_per_atom": 43}, "measured": ["Measured on InBi (P4/nmm): volume 29.88 Å³/atom (diffraction)."], "structure": {"cell": {"a": 12.091, "b": 6.237, "c": 6.143}, "sites": [["In", "8f", 0, 0.179, 0.1823], ["Bi", "8d", 0.3024, 0, 0]], "relaxed_in": "r²SCAN+rVV10", "before_relaxation": {"source": "a calculated one from the Alexandria database", "space_group": "Cmce", "cell": {"a": 12.381, "b": 6.287, "c": 6.279}, "sites": [["In", "8f", 0, 0.1826, 0.1854], ["Bi", "8d", 0.2947, 0, 0]]}}, "notes_on_the_results": {"notes": ["The crystal lies 83 meV per atom above another structure of this formula, one from the Materials Project in space group F-43m. That structure has a formation energy of −0.040 eV per atom and 37.9 Å³ per atom, and is listed with 2 atoms in its primitive cell. On its own mesh of k-points, that structure's gap is zero in r²SCAN+rVV10.", "Another structure of this formula, a measured one (COD 9008957) in space group P4/nmm, lies 70 meV per atom below the crystal.", "No moments survive from a start with parallel spins."], "on_the_method": {"known_error": "On compounds with a large volume per atom in our tests, it missed measured formation enthalpies by 0.06 eV per atom and volumes by 1.7% on average. Its competing phases and elements may have used any of our builds. Put on one zero, their energies agreed within 0.13 meV per atom in nine of ten, but about one magnetic run in fifty ended in another state."}}, "run_times": {"relaxation_and_ground_state": ["The learned potential PET-MAD, first guess at the structure, which DFT may not use (8 atoms): 13 s on 4 vCPUs (Intel Xeon).", "r²SCAN+rVV10 single point, 3 runs (8 atoms): from 10 s (128 k-points, light settings) to 16 s (128 k-points, spin-polarised, light settings) on 4 vCPUs (Intel Xeon), summing to 42 s.", "r²SCAN+rVV10 single point (8 atoms, 384 k-points): 7 s on 16 vCPUs (Intel Xeon).", "r²SCAN+rVV10 relaxation, 2 runs (8 atoms): 16 s (180 k-points, 8 steps) and 24 s (384 k-points, 5 steps) on 16 vCPUs (Intel Xeon).", "r²SCAN+rVV10 single point with band energies (8 atoms, 200 k-points, bands at 172 k-points): 15 s on 16 vCPUs (Intel Xeon).", "r²SCAN+rVV10 single point with density of states (8 atoms, 90 k-points, 720-point k-mesh for the density of states): 10 s on 16 vCPUs (Intel Xeon).", "r²SCAN+rVV10+SOC single point with density of states (8 atoms, 90 k-points, 720-point k-mesh for the density of states): 37 s on 16 vCPUs (Intel Xeon).", "Together these used 33 vCPU-minutes."]}}